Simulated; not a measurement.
{"formula": "Sr2MgMoN4", "space_group": "Pmmn", "property": "spin–orbit splittings at the band edges", "method": {"name": "r²SCAN with spin–orbit coupling", "program": "dft", "known_error": "In our tests on 11 semiconductors with no atom heavier than tellurium, r²SCAN's split-off energies were typically 5% under the measured ones (in Carrier and Wei, arXiv:cond-mat/0403409), while its gaps are usually too narrow, and its spin splittings have had only one test against measurement (Sakano et al., arXiv:1205.3005)."}, "notes": ["The bands, and so the gap, were made self-consistent with spin–orbit coupling, with no atom moved.", "The crystal has an inversion, which with time reversal keeps every level twofold, so no band's spins are split.", "Coordinates of k are in the reciprocal axes of the conventional cell.", "The remaining notes are on the crystal's structure and ground state.", "The gap in r²SCAN is typically 20 to 30% too narrow, by our tests."], "values": {"r²SCAN_gap_without_the_coupling_eV": 1.97, "r²SCAN_gap_with_the_coupling_eV": 1.97, "valence_top_at": "Γ", "conduction_bottom_at": "near k = (0, 0, 0.27)", "valence_spin_splitting_meV": 0, "valence_spin_splitting_coefficient_α_eV_Å": 0, "conduction_spin_splitting_meV": 0, "conduction_spin_splitting_coefficient_α_eV_Å": 0}, "structure": {"origin_choice": 2, "cell": {"a": 5.918, "b": 7.101, "c": 6.148}, "sites": [["Sr", "4e", 0.25, 0.0017, 0.2366], ["Mg", "2a", 0.25, 0.25, 0.7862], ["Mo", "2b", 0.25, 0.75, 0.798], ["N", "4e", 0.25, 0.5228, 0.6441], ["N", "4f", 0.5048, 0.25, 0.0144]], "relaxed_in": "r²SCAN", "starting_structure": "a calculated one from the Alexandria database"}, "ground_state": {"method": "r²SCAN", "program": "dft", "energy_above_hull_meV_per_atom": 40, "magnetic_order": "none"}, "notes_on_the_results": {"notes": ["Without the coupling, neither edge is a threefold level that lies clear of the other bands, so no split-off energy is given.", "The remaining notes are on the crystal's structure and ground state.", "The crystal's relaxation began in space group Pmn2_1 with 16 atoms in the primitive cell, and ended within 0.03 Å of the higher symmetry of space group Pmmn."]}, "run_times": {"this_property": ["r²SCAN+SOC single point with band energies (16 atoms, 36 k-points, with a search for the band edges over many further k-points): 20 s on 16 vCPUs (AMD EPYC)."]}}